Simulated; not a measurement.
{"series": "Loss of CO from MCp(CO)(NH3) as a neutral molecule, in the gas", "what_changes": "the central atom, M", "about": "These values are gathered from the members' own records, and the series may have further members that aren't given here. A pair of members is compared in the methods that have both. The methods disagree on it if two put it in opposite orders, each by more than any stated margin, and it's otherwise too close to tell if one is within that margin. Signs are counted likewise. A percentage is null where the mean size is within the margin. Agreement between methods doesn't show that they're right.", "quantities": [{"quantity": "the reaction's enthalpy at 298 K, in kJ/mol", "methods_and_checks": ["Single points, in Gaussian bases, on PBE0-D3(BJ) structures, with shared vibrational and spin–orbit terms. CCSD(T) is in a triple-zeta basis, with MP2's correction to quadruple zeta. A member may never have been made. The check that follows covers only the members that are marked as within it. On 25 measured binding enthalpies of neutral ligands (mostly CO on transition metals, and amines and ethers on group 13), ωB97M-V is off by a mean of 13 kJ/mol (12%), and misses the marks that were set beforehand."], "members": [{"member": "CoCp(CO)(NH3)", "note": "It's within the check. The methods disagree on the spin of CoCp(CO)(NH3): the singlet is lower in r²SCAN-D4 and ωB97M(2). Every value is for the triplet. The DFT code warned of CoCp(NH3) in CCSD(T) (reference not lowest), so that method's value is less sure.", "ωB97M-V": 97.6, "PBE0-D3(BJ)": 127.4, "r²SCAN-D4": 161.5, "ωB97M(2)": 128.6, "CCSD(T)": 109.1}, {"member": "IrCp(CO)(NH3)", "ωB97M-V": 258.5, "PBE0-D3(BJ)": 291.7, "r²SCAN-D4": 300.4, "ωB97M(2)": 286.0, "CCSD(T)": 272.3}], "agreement": {"margin": 4.0, "all methods": {"on_each_member's_sign": {"agree": 2, "disagree": 0}, "on_each_pair's_order": {"agree": 1, "disagree": 0}}, "PBE0-D3(BJ) against ωB97M-V": {"on_each_member's_sign": {"agree": 2, "disagree": 0}, "on_each_pair's_order": {"agree": 1, "disagree": 0}, "mean_difference": 31.5, "mean_absolute_difference_as_percent_of_the_mean_size": 17.7, "mean_absolute_difference_in_changes_between_members_as_percent_of_their_mean_size": 2.1}, "r²SCAN-D4 against ωB97M-V": {"on_each_member's_sign": {"agree": 2, "disagree": 0}, "on_each_pair's_order": {"agree": 1, "disagree": 0}, "mean_difference": 52.9, "mean_absolute_difference_as_percent_of_the_mean_size": 29.7, "mean_absolute_difference_in_changes_between_members_as_percent_of_their_mean_size": 13.7}, "ωB97M(2) against ωB97M-V": {"on_each_member's_sign": {"agree": 2, "disagree": 0}, "on_each_pair's_order": {"agree": 1, "disagree": 0}, "mean_difference": 29.2, "mean_absolute_difference_as_percent_of_the_mean_size": 16.4, "mean_absolute_difference_in_changes_between_members_as_percent_of_their_mean_size": 2.2}, "CCSD(T) against ωB97M-V": {"on_each_member's_sign": {"agree": 2, "disagree": 0}, "on_each_pair's_order": {"agree": 1, "disagree": 0}, "mean_difference": 12.7, "mean_absolute_difference_as_percent_of_the_mean_size": 7.1, "mean_absolute_difference_in_changes_between_members_as_percent_of_their_mean_size": 1.4}}}, {"quantity": "the length of the bond that breaks, in Å", "methods_and_checks": ["Relaxed in PBE0-D3(BJ), in the DFT code. On 33 measured gas-phase bond lengths, PBE0-D3(BJ) is off by a mean of 0.009 Å (0.5%), and passes the marks that were set beforehand."], "members": [{"member": "CoCp(CO)(NH3)", "PBE0-D3(BJ)": 1.784}, {"member": "IrCp(CO)(NH3)", "PBE0-D3(BJ)": 1.806}]}]}